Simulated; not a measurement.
{"formula": "SrSiO3", "space_group": "C2/c", "property": "vacancy", "of": {"defect": "O vacancy", "site": ["O", "8f", 0.1067, 0.3105, 0.7482], "charge": 0}, "method": {"name": "r²SCAN supercell, relaxed in a fixed cell", "program": "dft", "known_error": "In 25 pure metals the vacancy's energy was 0.3 eV from the measured one on average and up to 1.1 eV off, and O's in twelve oxides 0.8 eV and up to 1.9; no alloy or metallic compound was checked, and of magnetic compounds only two oxides, whose O vacancies were 0.3 and 0.9 eV too high."}, "notes": ["It is in a supercell of 90 atoms that repeats every 10.9 Å.", "In the compound the chemical potential of O is at most its element's, and wherever it is lower, the vacancy costs less by as much.", "Only the neutral defect was calculated, though in a crystal with a gap a charged one may cost less.", "An element's sites are numbered in the order in which the structure lists them.", "The remaining notes are on the crystal's structure and ground state.", "The gap in r²SCAN is typically 20 to 30% too narrow, by our tests."], "structure": {"cell": {"a": 12.347, "b": 7.153, "c": 10.89, "beta": 111.61}, "sites": [["Sr", "4c", 0.25, 0.25, 0], ["Sr", "8f", 0.0868, 0.2404, 0.4991], ["Si", "4e", 0, 0.8315, 0.25], ["Si", "8f", 0.1239, 0.4579, 0.2462], ["O", "4e", 0, 0.3686, 0.25], ["O", "8f", 0.0472, 0.0655, 0.8893], ["O", "8f", 0.1067, 0.3105, 0.7482], ["O", "8f", 0.127, 0.4079, 0.1049], ["O", "8f", 0.2224, 0.4058, 0.3846]], "relaxed_in": "r²SCAN", "starting_structure": "a measured one from the Crystallography Open Database"}, "values": {"formation_energy_with_its_atom_put_in_its_element_eV": 5.84, "the_same_with_no_atom_moved_eV": 6.6, "element_as": "O₂ molecules", "change_of_net_moment_muB": 0.0}, "ground_state": {"method": "r²SCAN", "program": "dft", "energy_above_hull_meV_per_atom": 0, "magnetic_order": "none"}, "notes_on_the_results": {"notes": ["Of the sites that DFT relaxed, the cheapest is O3.", "Relaxing moves the nearest atoms: 2 Si by 0.27 Å inwards on average. The distances that shorten by 0.4 Å or more, to under 3.6 Å, are 1 Si–Si from 3.09 to 2.51 Å and 4 O–Si from 4.00 to 3.52 Å.", "The crystal's gap in r²SCAN is 5.32 eV, and the vacancy leaves 2.0 electrons in it, about 1.0 eV above the valence band.", "A learned potential (PET-OMat) gave DFT its first guesses, and found no other low minimum by pushing the atoms around this vacancy. Also relaxed: O2, 0.01 eV higher (its largest move is Si's 0.21 Å and its highest filled level lies about 1.9 eV above the valence band); O5, 0.02 eV higher (its largest move is Si's 0.19 Å and its highest filled level lies about 2.0 eV above the valence band); O4, 0.03 eV higher (its largest move is Si's 0.18 Å and its highest filled level lies about 1.9 eV above the valence band); O1, 0.03 eV higher."]}, "run_times": {"this_property": ["The learned potential PET-OMat, relaxations of a supercell with a vacancy (89 atoms, 5 defect positions): 1.7 min on 16 vCPUs (Intel Xeon).", "r²SCAN relaxation in a fixed cell, 6 runs (5 k-points): from 1.9 min (90 atoms, 3 steps) to 5.2 min (89 atoms, 8 steps) on 16 vCPUs, summing to 18 min.", "r²SCAN single point, 20 runs (89 atoms): from 28 s (5 k-points) to 2.6 min (5 k-points, spin-polarised) on 16 vCPUs, summing to 24 min.", "r²SCAN single point, 2 runs (30 atoms): 11 s (15 k-points) and 30 s (54 k-points) on 4 vCPUs (Intel Xeon).", "Together these used 12 vCPU-hours.", "Its runs, timed or not, include those on the perfect crystal, but not any shared ones behind its element's energy."]}}